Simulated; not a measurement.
{"material": "amorphous SiO₂/largely crystalline HfO₂ with an oxide layer of 50% Ba and 50% Bi", "family": "dipole layers between amorphous silica and largely crystalline hafnia", "design": {"dopant": "Ba", "codopant": "Bi", "share": 50}, "added_cations_1e14_per_cm2": {"Ba": 3.63, "Bi": 3.63}, "method": "Learned potentials made this structure. NEP89 quenched the two films, and PET-MAD relaxed them, and then, with every mass set to 25 u, melted the middle of the stack at 5000 K, held it at 3200 K for 4.5 ps, cooled it to 1400 K in 9 ps and then to 100 K, and relaxed it. r²SCAN at 500 eV (PAW, Γ point, dipole correction) then relaxed it for up to 12 steps, towards 0.12 eV/Å. Atoms tagged 0 stayed where the potentials put them, and those tagged 2 moved as one body. The undoped stacks' and crystalline oxides' values were calculated beforehand in the DFT code, with the same PAW files. A threshold shift is the vacuum step of a blank, which is the same stack with a layer of HfO₂, less this stack's.", "check_against_measurements": "This method missed its check: for six elements, differences between mean shifts were 0.32 V off, where 0.25 was allowed and predicting no change gives 0.44. That supports a large change's direction, and not its size. The other quantities are unchecked. No measured shift was compared for Ba. No measured shift was compared for Bi.", "limits": "There is no silicon channel, gate metal or fixed charge, and the layer was put at the interface by hand. The potentials have no explicit long-range electrostatics. PET-MAD's energies favour large dipoles more than r²SCAN's do, so it probably exaggerates differences between layers. The slab's free faces can set its gap. The melt's height is fixed by an assumed volume for each oxide, which the added thickness mostly repeats.", "note": "This is one small glass. Its step scatters from glass to glass by 0.6 to 1.2 V, depending on the layer, so only the mean of many is a prediction. A state's shares are as the DFT code divides it among the atoms, and another division would give other shares.", "zero_of_the_shifts": "The blank only adds HfO₂ to HfO₂, which should shift nothing, yet its vacuum step lies 0.26 ± 0.05 V from that of the stack with no layer, for an unknown cause. So the zero of these shifts is unsure by about that much, and those from the blank were mostly more negative than the measured ones.", "threshold_shift_of_all_cells_V": {"mean": -1.156, "standard_error": 0.077, "cells": 127, "mean_from_the_stack_with_no_layer": -0.893}, "r2SCAN": {"vacuum_step_hafnia_less_silica_eV": 0.254, "slab_gap_eV": 3.341, "highest_filled_state_shares": {"O": 0.95, "Si": 0.0, "Hf": 0.04, "Ba": 0.0, "Bi": 0.0}, "lowest_empty_state_shares": {"O": 0.45, "Si": 0.01, "Hf": 0.06, "Ba": 0.1, "Bi": 0.38}, "threshold_shift_V": -1.804, "largest_force_left_eV_per_angstrom": 0.117, "dopants": {"Ba": {"effective_coordination_number": 5.47, "oxygen_bond_angstrom": 2.658, "share_of_its_oxygens_on_Si": 0.39, "share_of_its_oxygens_on_Hf": 0.5}, "Bi": {"effective_coordination_number": 3.82, "oxygen_bond_angstrom": 2.225, "share_of_its_oxygens_on_Si": 0.17, "share_of_its_oxygens_on_Hf": 0.58}}, "Si_O_Si_bridges": 45, "oxygens_on_one_Si": 6, "O_O_bonds": 0}, "structure_from_the_learned_potentials": {"cell_angstrom": [10.5, 10.5, 30.0], "elements": "O O Si O O O O O O O Si O O O Si Si O O Si Si O O Si Si O O Si O Si Si O Si Si Si Si Si O Si Si O Si O Si O O O O O Si O O O O O O Si O O O O O O O Si O O Si O O O O O Hf O O Hf O O O O O Hf Hf Hf O Hf O O O O Hf O O O Hf O O Hf Hf O O O O O O O Hf O O O Hf Hf Hf O O O O O O O O Hf O O O Hf Hf Hf O Hf O Hf O O Hf O O O O Hf Hf Hf O O O Ba O Ba O Bi O O O O Ba Bi O O Ba Bi Bi O", "tags": "010111010010110100001001011111000111000000000101000011110111110111111000211212212211112222212211112211211212211121122121221121121222211211221221111111111111111111", "positions_angstrom": [[8.918, 8.432, 8.501], [3.339, 0.191, 12.273], [9.775, 1.052, 7.267], [8.075, 10.221, 10.327], [9.949, 8.274, 10.877], [5.703, 0.586, 11.172], [4.837, 8.443, 8.099], [10.0, 2.968, 13.718], [6.283, 1.078, 8.715], [0.777, 1.049, 6.68], [6.549, 7.959, 12.124], [5.702, 6.305, 5.671], [0.877, 0.125, 11.043], [4.886, 6.584, 10.081], [7.134, 6.383, 6.543], [1.78, 10.264, 12.337], [3.78, 4.45, 5.416], [2.109, 9.531, 5.555], [1.842, 8.138, 6.396], [5.511, 2.351, 8.069], [10.478, 6.833, 13.105], [2.535, 3.349, 7.369], [4.111, 5.93, 6.066], [7.923, 3.866, 10.541], [6.579, 3.515, 7.846], [1.599, 6.55, 10.987], [0.49, 1.358, 10.074], [3.813, 5.076, 11.821], [0.562, 7.53, 11.806], [8.596, 8.67, 10.064], [4.159, 5.885, 7.69], [8.142, 3.76, 7.568], [2.794, 3.078, 8.939], [1.749, 0.225, 15.265], [2.265, 5.087, 11.198], [10.292, 3.551, 12.259], [8.94, 2.442, 6.968], [2.239, 0.499, 6.253], [9.228, 8.556, 6.91], [8.087, 7.658, 6.141], [5.133, 6.892, 8.534], [8.111, 5.044, 6.543], [3.501, 2.99, 6.105], [4.367, 2.756, 9.138], [4.866, 2.257, 6.595], [10.359, 2.422, 11.086], [2.849, 6.98, 5.748], [6.435, 4.536, 10.753], [3.508, 9.333, 8.428], [3.264, 0.193, 7.534], [6.653, 6.576, 8.085], [2.259, 8.384, 7.965], [7.356, 7.82, 10.686], [8.958, 4.392, 11.7], [1.257, 4.302, 12.21], [4.474, 10.053, 11.322], [0.204, 7.961, 6.453], [2.356, 4.385, 9.761], [7.629, 2.263, 10.715], [6.039, 6.417, 12.477], [5.111, 8.72, 11.941], [1.18, 0.438, 13.673], [8.663, 4.085, 9.079], [6.953, 0.895, 10.191], [3.638, 9.74, 9.966], [8.627, 4.263, 15.977], [5.298, 5.578, 11.284], [1.877, 1.862, 9.443], [1.609, 4.422, 16.379], [9.102, 10.183, 6.658], [2.8, 1.732, 5.322], [9.939, 0.973, 8.887], [10.287, 8.022, 24.251], [1.611, 2.624, 20.838], [8.57, 2.7, 20.748], [6.786, 2.774, 24.253], [3.703, 7.772, 18.814], [1.54, 4.067, 24.625], [3.287, 1.298, 22.864], [6.788, 7.635, 18.972], [10.285, 9.273, 22.667], [3.287, 2.772, 24.251], [5.002, 1.17, 19.311], [10.269, 8.982, 20.537], [2.696, 9.46, 15.338], [8.442, 6.409, 19.466], [8.537, 1.628, 24.678], [3.287, 6.549, 22.866], [6.788, 6.548, 22.865], [8.535, 9.317, 24.625], [8.537, 5.436, 23.152], [8.522, 7.862, 20.922], [10.288, 6.551, 22.862], [1.536, 1.626, 24.676], [1.511, 1.185, 19.473], [3.021, 2.505, 18.731], [1.501, 7.997, 20.457], [10.337, 3.87, 20.524], [3.287, 8.023, 24.252], [5.036, 1.626, 24.677], [1.4, 10.449, 21.042], [9.758, 7.872, 18.743], [10.286, 1.3, 22.865], [3.237, 0.007, 19.172], [6.797, 2.4, 19.02], [5.037, 6.876, 24.677], [5.11, 6.474, 19.426], [6.786, 9.272, 22.669], [10.286, 4.023, 22.671], [5.15, 10.413, 20.96], [6.797, 9.043, 20.524], [8.594, 1.312, 19.272], [6.788, 8.021, 24.252], [1.56, 5.12, 20.929], [9.924, 5.096, 18.988], [5.032, 4.067, 24.626], [8.533, 4.068, 24.627], [0.144, 7.617, 16.156], [6.787, 1.299, 22.865], [5.026, 5.185, 21.049], [8.539, 6.876, 24.678], [5.037, 0.186, 23.152], [8.483, 5.172, 21.083], [8.549, 1.596, 17.226], [3.286, 4.022, 22.667], [3.243, 3.926, 20.493], [6.766, 3.777, 20.568], [1.535, 0.187, 23.15], [6.817, 1.089, 15.246], [5.036, 5.437, 23.153], [5.036, 9.316, 24.626], [8.535, 0.188, 23.152], [6.786, 4.021, 22.669], [5.083, 7.876, 20.922], [3.298, 8.927, 20.47], [1.535, 9.317, 24.623], [10.342, 10.345, 18.89], [3.74, 5.008, 18.81], [3.287, 9.271, 22.668], [10.287, 2.772, 24.253], [9.858, 9.127, 17.096], [1.536, 5.437, 23.153], [1.535, 6.876, 24.677], [4.924, 2.681, 20.656], [0.284, 0.05, 15.988], [1.518, 6.403, 18.329], [6.732, 10.352, 18.835], [8.754, 0.281, 13.83], [8.14, 9.118, 16.202], [10.356, 3.072, 16.02], [8.513, 10.434, 20.882], [10.396, 2.392, 18.998], [2.301, 1.654, 15.806], [5.064, 1.336, 17.273], [2.108, 7.154, 14.698], [3.377, 3.221, 16.759], [1.641, 8.648, 12.402], [6.794, 5.134, 19.06], [8.582, 6.616, 14.724], [6.098, 10.041, 16.522], [6.969, 2.825, 16.644], [7.464, 8.564, 13.26]]}, "structure_after_r2SCAN": {"cell_angstrom": [10.5, 10.5, 30.0], "elements": "O O Si O O O O O O O Si O O O Si Si O O Si Si O O Si Si O O Si O Si Si O Si Si Si Si Si O Si Si O Si O Si O O O O O Si O O O O O O Si O O O O O O O Si O O Si O O O O O Hf O O Hf O O O O O Hf Hf Hf O Hf O O O O Hf O O O Hf O O Hf Hf O O O O O O O Hf O O O Hf Hf Hf O O O O O O O O Hf O O O Hf Hf Hf O Hf O Hf O O Hf O O O O Hf Hf Hf O O O Ba O Ba O Bi O O O O Ba Bi O O Ba Bi Bi O", "tags": "010111010010110100001001011111000111000000000101000011110111110111111000211212212211112222212211112211211212211121122121221121121222211211221221111111111111111111", "positions_angstrom": [[8.918, 8.432, 8.501], [3.265, 0.156, 12.286], [9.775, 1.052, 7.267], [8.048, 10.206, 10.323], [9.88, 8.199, 10.894], [5.669, 0.584, 11.178], [4.837, 8.443, 8.099], [9.88, 2.971, 13.711], [6.283, 1.078, 8.715], [0.777, 1.049, 6.68], [6.495, 7.952, 12.041], [5.702, 6.305, 5.671], [0.91, 0.028, 10.91], [4.854, 6.558, 10.066], [7.134, 6.383, 6.543], [1.692, 10.235, 12.298], [3.78, 4.45, 5.416], [2.109, 9.531, 5.555], [1.842, 8.138, 6.396], [5.511, 2.351, 8.069], [10.449, 6.752, 13.114], [2.535, 3.349, 7.369], [4.111, 5.93, 6.066], [7.906, 3.854, 10.533], [6.579, 3.515, 7.846], [1.568, 6.521, 10.999], [0.492, 1.332, 10.075], [3.793, 5.036, 11.809], [0.512, 7.475, 11.828], [8.562, 8.649, 10.063], [4.159, 5.885, 7.69], [8.142, 3.76, 7.568], [2.794, 3.078, 8.939], [1.381, 0.424, 15.153], [2.236, 5.059, 11.204], [10.258, 3.511, 12.265], [8.94, 2.442, 6.968], [2.239, 0.499, 6.253], [9.228, 8.556, 6.91], [8.087, 7.658, 6.141], [5.133, 6.892, 8.534], [8.111, 5.044, 6.543], [3.501, 2.99, 6.105], [4.367, 2.756, 9.138], [4.866, 2.257, 6.595], [10.338, 2.334, 11.131], [2.849, 6.98, 5.748], [6.414, 4.518, 10.734], [3.508, 9.333, 8.428], [3.264, 0.193, 7.534], [6.653, 6.576, 8.085], [2.259, 8.384, 7.965], [7.265, 7.812, 10.581], [8.954, 4.372, 11.664], [1.233, 4.235, 12.183], [4.422, 10.062, 11.336], [0.204, 7.961, 6.453], [2.358, 4.394, 9.745], [7.605, 2.253, 10.71], [6.006, 6.414, 12.435], [5.051, 8.708, 11.92], [0.964, 0.489, 13.509], [8.663, 4.085, 9.079], [6.928, 0.882, 10.2], [3.632, 9.764, 9.952], [8.129, 4.253, 15.653], [5.263, 5.546, 11.266], [1.865, 1.879, 9.442], [1.079, 4.642, 16.214], [9.102, 10.183, 6.658], [2.8, 1.732, 5.322], [9.939, 0.973, 8.887], [9.634, 8.176, 23.999], [0.975, 2.775, 20.59], [7.92, 2.846, 20.501], [6.133, 2.928, 24.001], [3.058, 7.931, 18.568], [0.886, 4.222, 24.373], [2.633, 1.453, 22.611], [6.133, 7.797, 18.72], [9.632, 9.428, 22.415], [2.633, 2.927, 23.999], [4.366, 1.319, 19.043], [9.622, 9.137, 20.311], [2.394, 9.718, 15.347], [7.789, 6.566, 19.227], [7.884, 1.782, 24.425], [2.633, 6.704, 22.613], [6.134, 6.703, 22.613], [7.882, 9.471, 24.373], [7.884, 5.591, 22.9], [7.869, 8.008, 20.684], [9.634, 6.706, 22.609], [0.882, 1.78, 24.423], [0.884, 1.336, 19.236], [2.422, 2.65, 18.49], [0.857, 8.164, 20.238], [9.68, 4.018, 20.28], [2.634, 8.177, 24.0], [4.383, 1.781, 24.425], [0.755, 10.606, 20.794], [9.116, 8.029, 18.508], [9.633, 1.454, 22.612], [2.596, 0.158, 18.924], [6.174, 2.56, 18.751], [4.384, 7.031, 24.425], [4.467, 6.636, 19.193], [6.132, 9.426, 22.416], [9.632, 4.178, 22.419], [4.508, 10.564, 20.686], [6.15, 9.19, 20.286], [7.946, 1.453, 19.036], [6.135, 8.176, 24.0], [0.912, 5.268, 20.653], [9.242, 5.226, 18.719], [4.379, 4.222, 24.374], [7.88, 4.223, 24.375], [-0.221, 7.838, 16.01], [6.134, 1.454, 22.613], [4.371, 5.332, 20.792], [7.886, 7.03, 24.425], [4.383, 0.341, 22.9], [7.835, 5.323, 20.824], [7.955, 1.66, 16.972], [2.633, 4.177, 22.415], [2.608, 4.063, 20.263], [6.122, 3.93, 20.31], [0.882, 0.341, 22.898], [6.286, 1.18, 14.946], [4.383, 5.591, 22.901], [4.383, 9.471, 24.373], [7.882, 0.342, 22.9], [6.133, 4.176, 22.417], [4.434, 8.022, 20.686], [2.657, 9.09, 20.232], [0.881, 9.472, 24.371], [9.735, 10.507, 18.658], [3.118, 5.143, 18.544], [2.634, 9.426, 22.416], [9.634, 2.927, 24.001], [9.368, 9.308, 16.905], [0.882, 5.592, 22.901], [0.882, 7.031, 24.425], [4.292, 2.823, 20.394], [-0.132, 0.22, 15.787], [0.864, 6.542, 18.207], [6.114, 10.497, 18.581], [8.431, 0.42, 13.777], [7.681, 9.26, 15.985], [9.904, 3.16, 16.014], [7.874, 10.581, 20.627], [9.757, 2.547, 18.758], [1.798, 1.917, 15.618], [4.499, 1.458, 16.993], [1.902, 7.339, 14.839], [2.852, 3.495, 16.594], [1.556, 8.623, 12.424], [6.147, 5.293, 18.804], [8.408, 6.626, 14.613], [5.574, 10.18, 16.28], [6.42, 2.908, 16.327], [7.453, 8.578, 13.115]]}, "run_times": ["melt and quench of 2 cells with the learned potential PET-MAD, 64 runs (162 atoms): 2,281 to 5,493 s each on 4 vCPUs (AMD EPYC, Intel Xeon).", "r²SCAN relaxation, 128 runs (162 atoms): 98 to 1,058 s each on 16 vCPUs (AMD EPYC, Intel Xeon).", "HSE06 single point, 4 runs (162 atoms): 398 to 1,083 s each on 16 vCPUs (AMD EPYC, Intel Xeon)."]}